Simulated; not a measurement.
{"molecule": "MnOBr2", "what": "How dibromooxomanganese ionises, takes up an electron and breaks into ions, in the gas", "formula": "Br2MnO", "about": "Each species is calculated as one molecule in vacuum, in its lowest form found. Molecules are chosen to fill series, and some have never been made.", "series": ["The ions of MOBr2, in the gas", "The ions of Mn(O)X2, in the gas", "The ions of MnOBrₙ, in the gas", "Ions by the loss of O from MOBr2, in the gas", "Ions by the loss of O from Mn(O)X2, in the gas", "Ions by the loss of O from MnOBrₙ, in the gas", "Ions by the loss of Br from MOBr2, in the gas", "Ions by the loss of X from Mn(O)X2, in the gas"], "method": {"program": "PySCF 2.15.1, with density fitting. Our own code converges most of its orbitals, by direct minimisation, moves the atoms, and does some of its sums in a faster order.", "structures": "Relaxed in ωB97X-D3(BJ) and def2-TZVP (def2-SVP on C and H past 12 atoms), with core potentials beyond Kr, and with diffuse s and p functions for an anion. Differences of its forces gave the harmonic vibrations. Hirshfeld's charges and spins rest on spherical, spin-restricted Hartree–Fock atoms in their ground configurations, with fractional fillings.", "search": "A neutral's shapes, conformers and spins were searched with the learned potential OrbMol-v2, and then with DFT. Each ion was relaxed in its likely spins, first in def2-SVP, from the neutral's structure, from forms that the potential proposed and, with up to 8 atoms, from stretched and bent ones. It's the lowest form that any start reached, even if its bonds changed. Other isomers weren't searched for, and may lie lower.", "energies": "Differences of single points on those structures, with all electrons and scalar relativity (X2C), in x2c-TZVPPall with diffuse s, p and d functions (on H, x2c-TZVPall with a diffuse s). Each electronic state is the lowest found in ωB97X-D3(BJ), and the other methods start from it. Open shells are unrestricted, and so is a singlet where that was found to lower it. The main method is ωB97M-V, whose VV10 term is added after convergence, and B2GP-PLYP is a double hybrid. Each species has the spin that is lowest in ωB97M-V, unless all three other functionals put another lower. PBE0, and r²SCAN more so, tend to spread a hole or an extra electron too widely, which makes such ions too stable. An anion counts only if it holds its electron, in ωB97M-V and at its own structure, since the energy of one that doesn't depends on the basis.", "CCSD(T)": "On BHandHLYP's determinant of the same state, in x2c-QZVPPall with diffuse s to f functions (on H, x2c-TZVPPall with diffuse s and p). The empty orbitals are cut to the natural ones with fillings over about 10⁻⁴, and MP2 adds the rest. The valence is correlated, with the outer core of groups 1 to 12 and the filled d shell of groups 13 and 14. It isn't extrapolated to a complete basis.", "shared_terms": "Every method's value includes the same spin–orbit shift, from two-component X2C with Boettger's screening, in a split-valence basis, with 30% exact and 70% non-collinear Slater exchange, whose spin part is scaled where a transition metal's spin would otherwise change. In tests that scaling itself lowered a state by up to 0.14 eV (2% of an ionisation energy), and which states had it isn't recorded. The shift can also miss much of a degenerate level's lowering, which matters most in small radicals of heavy metals. Adiabatic values and thresholds are for 0 K, with the same unscaled zero-point energies. Vertical ones have none. An affinity is positive where the anion lies below the neutral.", "neutrals_whose_search_was_refined_in_PBE0-D3(BJ)_in_dft": ["MnBr2"]}, "checks_against_measurements": ["On 24 measured vertical ionisation energies of transition metals' compounds (d⁰ and d¹⁰ halides and oxides, metallocenes and two carbonyls), ωB97M-V is off by a mean of 0.22 eV (2.3%), which passes the limit of 5% that was set beforehand, as do its trends. It had no case like this one, so this counts as unchecked.", "On 23 measured adiabatic ionisation energies of transition metals' compounds (small oxides, carbonyls, Cp compounds and three monofluorides), ωB97M-V is off by a mean of 0.22 eV (2.9%), which passes the limit of 5% that was set beforehand, as do its trends. It had no case like this one, so this counts as unchecked.", "On 36 measured adiabatic electron affinities of transition metals' compounds (mostly oxides and carbonyls, with only two halides), ωB97M-V is off by a mean of 0.20 eV (9.8%), which passes the limit of 12% that was set beforehand, as do its trends. It had no case like this one, so this counts as unchecked.", "On 14 measured vertical detachment energies (two thirds of them of metal halides' closed-shell anions), ωB97M-V is off by a mean of 0.13 eV (2.7%), but that is too few to judge. It gave no value for 1 more. Its mean signed error is -2.0%, and its largest is 0.22 eV. Its differences between related molecules are 17% off, and 5 of the 5 that are clearly not zero have the right sign. The other methods' mean errors are PBE0-D3(BJ) 11.1% on 14, r²SCAN-D4 15.0% on 14, B2GP-PLYP-D3(BJ) 5.4% on 14, CCSD(T) 1.2% on 14.", "On 16 measured thresholds of dissociative ionisation (of halomethanes, three hydrides and three carbonyls), ωB97M-V is off by a mean of 0.25 eV (2.1%), which passes the limit of 3% that was set beforehand, as do its trends. It had no case like this one, so this counts as unchecked.", "Vertical affinities and the other thresholds have no check of their own."], "check_of_the_search": "120 of these molecules, of up to 25 atoms, were drawn at random and calculated again from other starts, with twice the search. Of 63 main-group ones, 59 kept their ionisation energies and adiabatic affinity within 0.05 eV (about 0.5% of an ionisation energy), and in 1 a value changed by over 0.2 eV or only one search found the ion. Of 57 with a transition metal, 54 kept their ionisation energies and adiabatic affinity within 0.05 eV (about 0.5% of an ionisation energy), and in none a value changed by over 0.2 eV or only one search found the ion.", "check_in_a_second_code": "Psi4 1.11 repeated ωB97M-V's single points for 56 small molecules drawn at random, from its own first guess and with no search for the electronic state. Of 99 adiabatic ionisation energies and affinities, 88 agree within 0.02 eV (about 0.2% of an ionisation energy, or 1% of an affinity), and 9 differ by over 0.1 eV. In 8 of those Psi4's total energies are the higher, as they would be if it stopped in a higher state. The median difference is 0.3 meV. ", "doubts": ["Some of these results are doubtful; see the notes after them."], "ionisation": {"vertical_ionisation_energy": {"eV": {"ωB97M-V": 10.68, "PBE0-D3(BJ)": 10.37, "r²SCAN-D4": 9.83, "B2GP-PLYP-D3(BJ)": 11.01, "CCSD(T)": 10.41}, "agreement": "They agree on its sign, and span 1.18 eV (11% of ωB97M-V's).", "of_which_eV": {"spin–orbit": -0.03}}, "adiabatic_ionisation_energy": {"the_ion_is": "rearranged", "eV": {"ωB97M-V": 9.69, "PBE0-D3(BJ)": 9.68, "r²SCAN-D4": 10.11, "B2GP-PLYP-D3(BJ)": 9.37, "CCSD(T)": 9.95}, "agreement": "They agree on its sign, and span 0.74 eV (8% of ωB97M-V's).", "of_which_eV": {"zero-point": 0.0, "spin–orbit": -0.01}}, "the_ion's_relaxation_from_the_neutral's_structure_in_ωB97M-V_eV": -1.0, "the_orbital_that_is_emptied_in_ωB97M-V": {"percent_on": {"O 2p": 67, "Mn 3d": 25, "Br 4p": 7}, "rms_radius_Å": 1.4, "without_that_electron_it_is_a": "triplet"}, "notes": ["MnOBr2⁺ has 1 new O–Br contact at a bonding distance (1.80 Å).", "A spectrum is unlikely to show the adiabatic value, since that form is so unlike the neutral, and a barrier may lie between them.", "In the search's def2-SVP, the lowest form with the neutral's bonds is a quintet 0.8 eV higher, which may not be a minimum."]}, "attachment": {"vertical_electron_affinity": {"eV": {"ωB97M-V": 3.17, "PBE0-D3(BJ)": 2.96, "r²SCAN-D4": 2.61, "B2GP-PLYP-D3(BJ)": 3.35, "CCSD(T)": 3.0}, "agreement": "They agree on its sign, and span 0.74 eV (23% of ωB97M-V's).", "of_which_eV": {"spin–orbit": -0.01}}, "adiabatic_electron_affinity": {"eV": {"ωB97M-V": 3.77, "PBE0-D3(BJ)": 3.5, "r²SCAN-D4": 2.97, "B2GP-PLYP-D3(BJ)": 3.93, "CCSD(T)": 3.49}, "agreement": "They agree on its sign, and span 0.96 eV (25% of ωB97M-V's).", "of_which_eV": {"zero-point": 0.05, "spin–orbit": -0.01}}, "anion's_vertical_detachment_energy": {"eV": {"ωB97M-V": 4.57, "PBE0-D3(BJ)": 4.23, "r²SCAN-D4": 3.85, "B2GP-PLYP-D3(BJ)": 4.52, "CCSD(T)": 4.45}, "agreement": "They agree on its sign, and span 0.72 eV (16% of ωB97M-V's).", "of_which_eV": {"spin–orbit": -0.02}}, "the_ion's_relaxation_from_the_neutral's_structure_in_ωB97M-V_eV": -0.55, "the_extra_electron's_orbital_in_the_relaxed_anion_in_ωB97M-V": {"percent_on": {"O 2p": 33, "Mn 3d": 33, "Br 4p": 30}, "rms_radius_Å": 2.0, "without_that_electron_it_is_a": "quartet"}}, "breaking": {"a_threshold_is": "The least energy that an electron has to bring, for two parts at rest in their lowest forms. An ion can appear later than that, since no barrier or rate of breaking is calculated, and attachment happens only at the molecule's resonances, which aren't calculated either. A negative threshold means that the step gives out energy. To break a bond into neutrals or an ion pair, an electron usually has to excite the molecule first, which can take several eV more than the energy given. Only the breaks that are listed were calculated, and another, such as one within a ligand or the loss of H2 or HX, may need less.", "breaks": [{"parts": [{"species": "MnBr2", "name": "manganese dibromide", "spins": {"MnBr2": "sextet", "MnBr2⁺": "quintet", "MnBr2⁻": "quintet"}, "in_ωB97M-V_eV": {"adiabatic ionisation energy": 10.28, "adiabatic electron affinity": 1.7}}, {"species": "O", "name": "oxygen atom", "spins": {"O": "triplet", "O⁺": "quartet", "O⁻": "doublet"}, "in_ωB97M-V_eV": {"adiabatic ionisation energy": 13.79, "adiabatic electron affinity": 1.47}}], "thresholds": [{"bond dissociation energy at 0 K": "MnOBr2 → MnBr2 + O", "eV": {"ωB97M-V": 2.12, "PBE0-D3(BJ)": 2.29, "r²SCAN-D4": 3.31, "B2GP-PLYP-D3(BJ)": 1.62, "CCSD(T)": 2.39}, "agreement": "They agree on its sign, and span 1.69 eV (80% of ωB97M-V's).", "of_which_eV": {"zero-point": -0.08, "spin–orbit": 0.01}}, {"dissociative ionisation": "e⁻ + MnOBr2 → MnBr2⁺ + O + 2 e⁻", "eV": {"ωB97M-V": 12.4, "PBE0-D3(BJ)": 12.43, "r²SCAN-D4": 13.37, "B2GP-PLYP-D3(BJ)": 11.94, "CCSD(T)": 12.81}, "agreement": "They agree on its sign, and span 1.43 eV (12% of ωB97M-V's).", "of_which_eV": {"zero-point": -0.09, "spin–orbit": -0.01}, "dissociation_energy_of_MnOBr2⁺_into_these_in_ωB97M-V_eV": 2.71}, {"dissociative ionisation": "e⁻ + MnOBr2 → MnBr2 + O⁺ + 2 e⁻", "eV": {"ωB97M-V": 15.9, "PBE0-D3(BJ)": 16.12, "r²SCAN-D4": 16.99, "B2GP-PLYP-D3(BJ)": 15.27, "CCSD(T)": 15.9}, "agreement": "They agree on its sign, and span 1.72 eV (11% of ωB97M-V's).", "of_which_eV": {"zero-point": -0.08, "spin–orbit": 0.01}, "dissociation_energy_of_MnOBr2⁺_into_these_in_ωB97M-V_eV": 6.21}, {"dissociative attachment": "e⁻ + MnOBr2 → MnBr2⁻ + O", "eV": {"ωB97M-V": 0.41, "PBE0-D3(BJ)": 0.88, "r²SCAN-D4": 1.9, "B2GP-PLYP-D3(BJ)": 0.26, "CCSD(T)": 0.96}, "agreement": "They agree on its sign, and span 1.64 eV (400% of ωB97M-V's).", "of_which_eV": {"zero-point": -0.09, "spin–orbit": 0.01}, "dissociation_energy_of_MnOBr2⁻_into_these_in_ωB97M-V_eV": 4.18}, {"dissociative attachment": "e⁻ + MnOBr2 → MnBr2 + O⁻", "eV": {"ωB97M-V": 0.65, "PBE0-D3(BJ)": 0.92, "r²SCAN-D4": 1.82, "B2GP-PLYP-D3(BJ)": 0.24, "CCSD(T)": 1.0}, "agreement": "They agree on its sign, and span 1.58 eV (243% of ωB97M-V's).", "of_which_eV": {"zero-point": -0.08, "spin–orbit": 0.01}, "dissociation_energy_of_MnOBr2⁻_into_these_in_ωB97M-V_eV": 4.41}, {"ion pair": "e⁻ + MnOBr2 → MnBr2⁺ + O⁻ + e⁻", "eV": {"ωB97M-V": 10.93, "PBE0-D3(BJ)": 11.07, "r²SCAN-D4": 11.88, "B2GP-PLYP-D3(BJ)": 10.57, "CCSD(T)": 11.42}, "agreement": "They agree on its sign, and span 1.31 eV (12% of ωB97M-V's).", "of_which_eV": {"zero-point": -0.09, "spin–orbit": -0.01}}]}, {"parts": [{"species": "MnOBr", "name": "bromooxomanganese", "spins": {"MnOBr": "quintet", "MnOBr⁺": "sextet", "MnOBr⁻": "sextet"}, "in_ωB97M-V_eV": {"adiabatic ionisation energy, to MnOBr⁺ (rearranged)": 9.49, "adiabatic electron affinity": 2.68}, "notes": ["MnOBr⁺ has 1 new O–Br contact at a bonding distance (1.83 Å).", "In the search's def2-SVP, the lowest form with the neutral's bonds is a quartet 0.6 eV higher, which may not be a minimum."]}, {"species": "Br", "name": "bromine atom", "spins": {"Br": "doublet", "Br⁺": "triplet", "Br⁻": "singlet"}, "in_ωB97M-V_eV": {"adiabatic ionisation energy": 11.71, "adiabatic electron affinity": 3.23}}], "thresholds": [{"bond dissociation energy at 0 K": "MnOBr2 → MnOBr + Br", "eV": {"ωB97M-V": 2.02, "PBE0-D3(BJ)": 2.27, "r²SCAN-D4": 2.99, "B2GP-PLYP-D3(BJ)": 1.76, "CCSD(T)": 2.35}, "agreement": "They agree on its sign, and span 1.23 eV (61% of ωB97M-V's).", "of_which_eV": {"zero-point": -0.06, "spin–orbit": -0.15}}, {"dissociative ionisation": "e⁻ + MnOBr2 → MnOBr⁺ (rearranged) + Br + 2 e⁻", "eV": {"ωB97M-V": 11.51, "PBE0-D3(BJ)": 11.82, "r²SCAN-D4": 12.72, "B2GP-PLYP-D3(BJ)": 11.18, "CCSD(T)": 11.85}, "agreement": "They agree on its sign, and span 1.54 eV (13% of ωB97M-V's).", "of_which_eV": {"zero-point": -0.04, "spin–orbit": -0.15}, "dissociation_energy_of_MnOBr2⁺_into_these_in_ωB97M-V_eV": 1.81}, {"dissociative ionisation": "e⁻ + MnOBr2 → MnOBr + Br⁺ + 2 e⁻", "eV": {"ωB97M-V": 13.73, "PBE0-D3(BJ)": 14.02, "r²SCAN-D4": 14.81, "B2GP-PLYP-D3(BJ)": 13.43, "CCSD(T)": 14.03}, "agreement": "They agree on its sign, and span 1.38 eV (10% of ωB97M-V's).", "of_which_eV": {"zero-point": -0.06, "spin–orbit": -0.2}, "dissociation_energy_of_MnOBr2⁺_into_these_in_ωB97M-V_eV": 4.04}, {"dissociative attachment": "e⁻ + MnOBr2 → MnOBr⁻ + Br", "eV": {"ωB97M-V": -0.66, "PBE0-D3(BJ)": -0.39, "r²SCAN-D4": 0.2, "B2GP-PLYP-D3(BJ)": -1.13, "CCSD(T)": -0.49}, "agreement": "They disagree on its sign, and span 1.33 eV (202% of ωB97M-V's).", "of_which_eV": {"zero-point": -0.05, "spin–orbit": -0.14}, "dissociation_energy_of_MnOBr2⁻_into_these_in_ωB97M-V_eV": 3.11}, {"dissociative attachment": "e⁻ + MnOBr2 → MnOBr + Br⁻", "eV": {"ωB97M-V": -1.21, "PBE0-D3(BJ)": -0.99, "r²SCAN-D4": -0.33, "B2GP-PLYP-D3(BJ)": -1.47, "CCSD(T)": -0.91}, "agreement": "They agree on its sign, and span 1.14 eV (94% of ωB97M-V's).", "of_which_eV": {"zero-point": -0.06, "spin–orbit": 0.01}, "dissociation_energy_of_MnOBr2⁻_into_these_in_ωB97M-V_eV": 2.56}, {"ion pair": "e⁻ + MnOBr2 → MnOBr⁺ (rearranged) + Br⁻ + e⁻", "eV": {"ωB97M-V": 8.28, "PBE0-D3(BJ)": 8.56, "r²SCAN-D4": 9.39, "B2GP-PLYP-D3(BJ)": 7.95, "CCSD(T)": 8.59}, "agreement": "They agree on its sign, and span 1.44 eV (17% of ωB97M-V's).", "of_which_eV": {"zero-point": -0.04, "spin–orbit": 0.0}}]}], "notes": ["In ωB97M-V the lowest dissociative ionisation here is e⁻ + MnOBr2 → MnOBr⁺ (rearranged) + Br + 2 e⁻, at 11.51 eV. It's the lowest in the other methods too.", "Of the thresholds given, the lowest whose ion keeps its own bonds is e⁻ + MnOBr2 → MnBr2⁺ + O + 2 e⁻, at 12.40 eV.", "In ωB97M-V the lowest dissociative attachment here is e⁻ + MnOBr2 → MnOBr + Br⁻, at -1.21 eV. It's the lowest in the other methods too."]}, "structures": [{"species": "MnOBr2", "spin": "quartet", "⟨S²⟩_in_ωB97M-V": 3.95, "spins_relaxed": ["doublet", "quartet"], "starts_relaxed": {"by the learned potential": 34, "by DFT": 10}, "in_ωB97X-D3(BJ)": {"parts": [{"part": "Mn", "count": 1, "Hirshfeld_charge_e": 0.45, "Hirshfeld_spin": 3.07}, {"part": "O", "count": 1, "distances_Å": {"Mn–O": 1.553}, "Hirshfeld_charge_e": -0.2, "Hirshfeld_spin": -0.2}, {"part": "Br", "count": 2, "distances_Å": {"Mn–Br": 2.26}, "Hirshfeld_charge_e": -0.12, "Hirshfeld_spin": 0.07}], "angles_degrees": {"Br–Mn–Br": [126], "Br–Mn–O": [117]}, "zero_point_energy_eV": 0.125, "harmonic_wavenumbers_cm⁻¹": "75 102 195 278 417 956", "atoms_Å": "Mn 0.000 0.000 0.000; O -0.368 0.590 -1.389; Br -1.619 -0.006 1.577; Br 2.110 -0.766 0.264"}}, {"species": "MnOBr2⁺", "spin": "quintet", "⟨S²⟩_in_ωB97M-V": 6.19, "spins_relaxed": ["singlet", "triplet", "quintet"], "starts_relaxed": {"by the learned potential": 44, "by DFT": 18}, "in_ωB97X-D3(BJ)": {"parts": [{"part": "Mn", "count": 1, "Hirshfeld_charge_e": 0.68, "Hirshfeld_spin": 4.04}, {"part": "O", "count": 1, "distances_Å": {"Mn–O": 1.789}, "Hirshfeld_charge_e": -0.14, "Hirshfeld_spin": -0.07}, {"part": "Br", "count": 1, "distances_Å": {"Mn–Br": 2.47}, "Hirshfeld_charge_e": 0.41, "Hirshfeld_spin": -0.04}, {"part": "Br", "count": 1, "distances_Å": {"Mn–Br": 2.214}, "Hirshfeld_charge_e": 0.06, "Hirshfeld_spin": 0.07}], "angles_degrees": {"Br–Mn–Br": [164], "Br–Mn–O": [47, 118]}, "zero_point_energy_eV": 0.121, "harmonic_wavenumbers_cm⁻¹": "52 62 168 395 576 699", "atoms_Å": "Mn 0.000 0.000 0.000; O -1.263 0.589 -1.122; Br -2.335 0.743 0.310; Br 1.966 -0.540 -0.862"}}, {"species": "MnOBr2⁻", "spin": "quintet", "⟨S²⟩_in_ωB97M-V": 6.63, "spins_relaxed": ["singlet", "triplet", "quintet"], "starts_relaxed": {"by the learned potential": 44, "by DFT": 11}, "in_ωB97X-D3(BJ)": {"parts": [{"part": "Mn", "count": 1, "Hirshfeld_charge_e": 0.26, "Hirshfeld_spin": 4.35}, {"part": "O", "count": 1, "distances_Å": {"Mn–O": 1.773}, "Hirshfeld_charge_e": -0.41, "Hirshfeld_spin": -0.57}, {"part": "Br", "count": 2, "distances_Å": {"Mn–Br": 2.437}, "Hirshfeld_charge_e": -0.42, "Hirshfeld_spin": 0.11}], "angles_degrees": {"Br–Mn–Br": [113], "Br–Mn–O": [123, 124]}, "zero_point_energy_eV": 0.08, "harmonic_wavenumbers_cm⁻¹": "63 85 131 218 281 508", "atoms_Å": "Mn 0.000 0.000 0.000; O -0.543 0.257 -1.668; Br -1.483 0.085 1.932; Br 2.310 -0.492 0.597"}}], "notes_on_the_results": {"doubts": ["ωB97M-V is 0.54 eV from CCSD(T) for e⁻ + MnOBr2 → MnBr2⁻ + O (and over 0.35 eV for 3 more thresholds), so the main value is unsure.", "CCSD(T) is unsure, since its triples move it by 1.13 eV for e⁻ + MnOBr2 → MnBr2 + O⁺ + 2 e⁻ (and over 0.6 eV for the adiabatic electron affinity and 10 more thresholds).", "The double hybrid lies 0.63 eV outside the other functionals' range for e⁻ + MnOBr2 → MnBr2 + O⁺ + 2 e⁻. Either side may be wrong, as where one determinant describes a species badly.", "In the reference determinant of CCSD(T), MnOBr2 is a mixture of spins (⟨S²⟩ is 4.36, against 3.75 for a pure quartet), which makes CCSD(T) and B2GP-PLYP-D3(BJ) less sure.", "In the reference determinant of B2GP-PLYP-D3(BJ), MnOBr2⁺ is a mixture of spins (⟨S²⟩ is 6.49, against 6.00 for a pure quintet), which makes B2GP-PLYP-D3(BJ) less sure.", "In ωB97M-V, MnOBr2⁻ is a mixture of spins (⟨S²⟩ is 6.63, against 6.00 for a pure quintet), and no energy is corrected for that.", "In ωB97M-V, MnBr2⁺ is a mixture of spins (⟨S²⟩ is 6.80, against 6.00 for a pure quintet), and no energy is corrected for that.", "In the reference determinant of B2GP-PLYP-D3(BJ), MnBr2⁻ is a mixture of spins (⟨S²⟩ is 6.62, against 6.00 for a pure quintet), which makes B2GP-PLYP-D3(BJ) less sure.", "In ωB97M-V, MnOBr is a mixture of spins (⟨S²⟩ is 6.79, against 6.00 for a pure quintet), and no energy is corrected for that.", "In ωB97M-V, MnOBr2⁺ at the neutral's structure is a mixture of spins (⟨S²⟩ is 2.51, against 2.00 for a pure triplet), and no energy is corrected for that.", "In B2GP-PLYP-D3(BJ), MnOBr2⁺ at the neutral's structure slid away from the electronic state that it started in.", "In ωB97M-V, MnOBr2 at the anion's structure is a mixture of spins (⟨S²⟩ is 4.69, against 3.75 for a pure quartet), and no energy is corrected for that.", "In r²SCAN-D4 the adiabatic ionisation energy is above the vertical one, by up to 0.27 eV in electronic energy, which a method's own lowest structures and states couldn't give. These are single points on ωB97X-D3(BJ)'s, so at least one of the two values is poor there."]}, "run_times": ["search over shapes, conformers and spins, with the learned potential OrbMol-v2, 2 runs (3 to 4 atoms): 11 to 15 s each on 4 vCPUs (AMD EPYC).", "ωB97X-D3(BJ) relaxations of a neutral species, with its vibrations, and its single points in four functionals and with spin–orbit coupling, and its ions at that structure, its Hartree–Fock orbitals and its dipole in small fields, in PySCF, 5 runs (1 to 4 atoms): 18 to 1,293 s each on 4 vCPUs (AMD EPYC).", "CCSD(T) in a quadruple-zeta basis, in PySCF, 6 runs (4 atoms): 615 to 935 s each on 16 vCPUs (AMD EPYC).", "search over the ions' shapes, conformers and spins, with the learned potential OrbMol-v2, 3 runs (3 to 4 atoms): 17 to 37 s each on 4 vCPUs (AMD EPYC).", "ωB97X-D3(BJ) relaxations of a cation, with its vibrations, and its single points in four functionals and with spin–orbit coupling, in PySCF, 5 runs (1 to 4 atoms): 7 to 1,290 s each on 4 vCPUs (AMD EPYC).", "ωB97X-D3(BJ) relaxations of an anion, with its vibrations, and its single points in four functionals and with spin–orbit coupling, in PySCF, 5 runs (1 to 4 atoms): 10 to 1,310 s each on 4 vCPUs (AMD EPYC).", "CCSD(T) in a quadruple-zeta basis, in PySCF, 12 runs (3 atoms): 179 to 351 s each on 8 vCPUs (AMD EPYC, Intel Xeon).", "CCSD(T) in a quadruple-zeta basis, in PySCF, 6 runs (1 atoms): 5 to 16 s each on 4 vCPUs (AMD EPYC)."]}